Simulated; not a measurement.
{"subject": "Diffusion of one Ir adatom on Au(111) under 1.5% of biaxial compression", "series": ["Adatoms on Au(111) under 1.5% of biaxial compression, in which the adatom changes", "Ir adatoms on Au(111), under strain, in which the biaxial strain changes"], "substrate": "The cell has Au₆₄ and one adatom, in 11.42 × 11.42 Å at 60°, and is 22.6 Å high. It was cut from the fcc crystal (a = 4.101 Å in r²SCAN+rVV10), with close-packed rows along x, and its lowest 32 atoms are held. The clean slab was relaxed in each semilocal method, also from one random shake, which found nothing lower by over 0.02 eV. No other reconstruction was tried, whatever the real face does.", "method": {"r²SCAN+rVV10": "Plane-wave PAW in the DFT code, with a cutoff of 570 eV (the middle of a smooth one), 3 × 3 k-points centred on Γ, Gaussian smearing of 0.15 eV extrapolated to zero, and a dipole correction. Spin is collinear, with a free moment. Each site and saddle is converged to 0.03 eV/Å on DFT's own forces, and each saddle's DFT curvature along its path is negative or nearly zero, unless a doubt says otherwise. Forces had an SCF tolerance of 1e-6 eV an atom, which is looser than the default. Each energy had the default, and the program's search for lower electronic states.", "PBEsol": "Converged in the same way at its own lattice constant (-0.4%), with a cutoff of 420 eV. Its points began at r²SCAN+rVV10's, and it had no search of its own for other sites or paths.", "RPBE": "Converged in the same way at its own lattice constant (+2.4%), with a cutoff of 420 eV. Its points began at r²SCAN+rVV10's, and it had no search of its own for other sites or paths.", "search": "The learned potential PET-MAD-S v1.6.0, corrected to this case's 30 r²SCAN+rVV10 points, proposed the structures. From 6 unlike places it found 3 sites and traced 3 paths between sites, and 6 exchanges with one surface atom, of which DFT followed the lowest if it came within about 0.6 eV of the hops. Every energy here is DFT's, but which sites a saddle joins, and the stability of each point in other directions, rest on that corrected potential.", "left_out": "The energies have no zero-point or thermal part, and no spin–orbit coupling. The cell is neutral, and the surface has no defects but those named."}, "known_errors": ["No measurement on a strained, capped, alloyed or partly covered metal was compared. Against 87 measured barriers on flat faces, mostly of metals, r²SCAN+rVV10's median error is 26% (0.08 eV), more often too high than too low, which misses our mark of 20%. Between cases that share an adatom or a substrate and differ by over 0.1 eV, it has the right order in 169 of 186 pairs, with a mean error of 47% of the mean difference. The measurements have errors too, and those of different laboratories sometimes differ severalfold. On the 67 that all three have, the median errors are 25% in r²SCAN+rVV10, 26% in PBEsol and 19% in RPBE.", "Against 26 measured adsorption energies of metal atoms, nearly all on metals, r²SCAN+rVV10's median error is 26% (0.53 eV; always guessing the measured median gives 15%), and it binds too strongly in 21. That misses our mark of 10%.", "A harder search from other starts, begun on another potential, was made for 24 random cases of this sort. It changed none of 31 barriers by over 0.03 eV, and 2 more had a value in only one of the searches. Rearranged structures are only met by chance, and it met one over 0.1 eV below the usual search's lowest in 1 of those cases. In one its lowest site was 1.6 eV (20%) higher.", "In 15 random cases on flat metals, two more layers with a finer k-mesh and more vacuum changed barriers by a mean of 0.01 eV (2% of their mean size) and at most 0.03 eV, and adsorption energies by a mean of 0.04 eV (1% or less of their mean size) and at most 0.14 eV. In 1 case the larger cell gave no barrier. In one more the two cells' lowest sites were unlike structures, 2.8 eV apart.", "In 11 random cases on flat metals, a wider cell changed barriers by a mean of 0.01 eV (3% of their mean size) and at most 0.07 eV, and adsorption energies by a mean of 0.04 eV (1% of their mean size) and at most 0.11 eV. In one more the two cells' lowest sites were unlike structures, 1.1 eV apart."], "meanings": "An adsorption energy is from the clean slab and the free atom, and is negative where the atom binds. A barrier for hopping is the highest saddle on the lowest route that was found from the adatom's lowest site to a copy of it, less that site's energy. A structure counts as rearranged, and not as a site, if an atom of the slab has left its place, or if the adatom lies over 2 Å below where it would touch the slab from above (by covalent radii). In an exchange the adatom takes a surface atom's place, and that atom becomes the adatom. Its barrier also counts from the lowest site.", "energies_eV": {"barrier for hopping, in the easiest direction": {"r²SCAN+rVV10": 0.093, "PBEsol": 0.138, "RPBE": 0.098}, "barrier for exchange with a surface atom": {"r²SCAN+rVV10": 0.636, "PBEsol": 0.808, "RPBE": 0.426}, "adsorption energy": {"r²SCAN+rVV10": -3.547, "PBEsol": -4.275, "RPBE": -2.99}, "energy after an exchange, from the adatom's lowest site": {"r²SCAN+rVV10": -1.932}}, "agreement_between_methods": ["The barrier for hopping spans 0.045 eV among these 3 methods, or 41% of their mean size.", "The adsorption energy spans 1.285 eV among these 3 methods, or 36% of their mean size.", "Of the easiest hop and exchange, the easiest hop is lower in r²SCAN+rVV10, PBEsol and RPBE.", "They agree on the sign of each energy that more than one of them gives."], "rates_per_second": {"about": "At 25, 100, 250 and 400 °C, for crossing one copy of that saddle from the site that its barrier counts from, by transition-state theory with no tunnelling or recrossing. Every method takes r²SCAN+rVV10's prefactors, which treat the adatom alone, on a held slab, as a quantum harmonic oscillator. The prefactors haven't been checked against measurements, and an error of 0.1 eV in a barrier changes a rate 49-fold at 25 °C and 5.6-fold at 400 °C.", "hopping, in the easiest direction": {"prefactor": "2.1e12, 2.1e12, 2.1e12, 2.1e12 (from vibrations of 2.5, 2.5 and 3.6 THz at the site, and 2.9 and 3.8 THz across the saddle)", "note": "The barrier is under 3 kT from 100 °C in r²SCAN+rVV10, and from 250 °C in RPBE, and from 400 °C in PBEsol. The motion is then no longer by separate hops, and the rate is only a scale.", "r²SCAN+rVV10": "5.6e10, 1.2e11, 2.6e11, 4.2e11", "PBEsol": "9.7e9, 2.8e10, 9.7e10, 1.9e11", "RPBE": "4.6e10, 9.9e10, 2.4e11, 3.8e11", "fastest_over_slowest": "5.8, 4.1, 2.7, 2.2"}, "exchange with a surface atom": {"prefactor": "2.1e12, 2.1e12, 2.1e12, 2.1e12 (assumed to be that for hopping in the easiest direction, so these rates may be tenfold off or more)", "r²SCAN+rVV10": "3.7e1, 5.3e3, 1.6e6, 3.6e7", "PBEsol": "4.6e-2, 2.5e1, 3.4e4, 1.9e6", "RPBE": "1.3e5, 3.7e6, 1.6e8, 1.3e9", "fastest_over_slowest": "2.9e6, 1.4e5, 4.8e3, 7.2e2"}}, "routes_in_r²SCAN+rVV10": {"barrier for hopping, in the easiest direction": "Routes of this height span the whole plane. On the corrected potential one of them has 4 moves, of 0.8, 0.9, 0.9 and 0.7 Å, and advances by (-2.9, 0.0) Å.", "barrier for exchange with a surface atom": "On the corrected potential the Au atom that is pushed out ends 2.5 Å from where the adatom was."}, "sites_and_saddles_in_r²SCAN+rVV10": {"lowest site": {"place": "an fcc hollow (above no atom of the second layer)", "nearest_neighbours_A": "2 Au at 2.56, 1 Au at 2.57", "height_over_the_clean_slab's_outermost_atom_A": 1.82, "most_displaced_atom_of_the_slab": "Au, by 0.15 Å", "adatom's_Bader_charge_e": 0.02, "adatom's_Hirshfeld_moment_muB": 1.35, "cell's_moment_muB": 1.07, "change_in_the_work_function_eV": -0.26, "atoms_around_the_adatom_A": "Ir 0.00 0.00 0.00; Au -1.56 -0.89 -1.83; Au 1.56 -0.89 -1.83; Au 0.00 1.80 -1.83; Au 0.00 -3.30 -1.81; Au -2.87 1.67 -1.82; Au 2.87 1.67 -1.82"}, "saddle of the hop": {"energy_over_the_lowest_site_eV": 0.093, "place": "0.3 Å from an hcp hollow (above an atom of the second layer)", "nearest_neighbours_A": "2 Au at 2.55, 1 Au at 2.63", "height_over_the_clean_slab's_outermost_atom_A": 1.84, "most_displaced_atom_of_the_slab": "Au, by 0.20 Å", "adatom's_Bader_charge_e": 0.03, "adatom's_Hirshfeld_moment_muB": 1.41, "cell's_moment_muB": 1.1, "change_in_the_work_function_eV": -0.25, "adatom's_rough_share_of_the_motion_along_the_path": 0.57, "atoms_around_the_adatom_A": "Ir 0.00 0.00 0.00; Au 1.61 0.51 -1.91; Au -1.62 0.51 -1.91; Au 0.00 -2.04 -1.67; Au 0.00 2.89 -1.73; Au 2.90 -2.03 -1.82; Au -2.90 -2.03 -1.82"}, "saddle of the exchange": {"energy_over_the_lowest_site_eV": 0.636, "nearest_neighbours_A": "1 Au at 2.48, 1 Au at 2.53, 1 Au at 2.58, 1 Au at 2.92", "height_over_the_clean_slab's_outermost_atom_A": 1.61, "most_displaced_atom_of_the_slab": "Au, by 1.92 Å, with its neighbours 1 Ir at 2.48, 1 Au at 2.63, 1 Au at 2.65 Å", "adatom's_Bader_charge_e": 0.07, "adatom's_Hirshfeld_moment_muB": 1.25, "cell's_moment_muB": 1.13, "change_in_the_work_function_eV": -0.03, "adatom's_rough_share_of_the_motion_along_the_path": 0.37, "atoms_around_the_adatom_A": "Ir 0.00 0.00 0.00; Au -2.02 -1.44 -0.04; Au 0.45 1.76 -1.76; Au 1.81 -0.95 -1.57; Au -2.28 1.25 -1.35; Au 0.32 -3.34 -1.57; Au 3.29 1.57 -1.63; Au -1.06 0.72 -4.00"}, "end of the exchange": {"energy_over_the_lowest_site_eV": -1.932, "nearest_neighbours_A": "1 Au at 2.58, 1 Au at 2.72, 2 Au at 2.76, 2 Au at 2.79, 2 Au at 2.82, 1 Au at 2.94, 1 Au at 2.95", "height_over_the_clean_slab's_outermost_atom_A": -0.27, "most_displaced_atom_of_the_slab": "Au, by 2.32 Å, with its neighbours 1 Ir at 2.58, 1 Au at 2.76, 1 Au at 2.77 Å", "place": "in the place of the atom that it pushed out", "adatom's_Bader_charge_e": 0.02, "adatom's_Hirshfeld_moment_muB": 0.0, "change_in_the_work_function_eV": -0.16, "atoms_around_the_adatom_A": "Ir 0.00 0.00 0.00; Au -0.02 -1.26 2.25; Au 0.00 1.61 -2.19; Au 1.43 -0.88 -2.19; Au -1.44 -0.88 -2.19; Au -1.41 2.38 0.29; Au 1.41 2.38 0.30; Au -2.81 -0.06 0.31; Au 2.81 -0.06 0.30; Au 1.44 -2.55 0.28; Au -1.45 -2.55 0.28; Au 2.86 1.60 -2.16; Au -2.87 1.60 -2.16; Au 0.00 -3.37 -2.16"}, "other site 1": {"energy_over_the_lowest_site_eV": 0.017, "place": "a bridge", "nearest_neighbours_A": "2 Au at 2.53, 1 Au at 2.73, 1 Au at 2.85", "height_over_the_clean_slab's_outermost_atom_A": 1.76, "most_displaced_atom_of_the_slab": "Au, by 0.34 Å", "adatom's_Bader_charge_e": 0.0, "adatom's_Hirshfeld_moment_muB": 1.06, "cell's_moment_muB": 0.69, "change_in_the_work_function_eV": -0.2, "atoms_around_the_adatom_A": "Ir 0.00 0.00 0.00; Au -1.67 -0.15 -1.90; Au 1.67 -0.15 -1.90; Au 0.00 2.28 -1.50; Au 0.00 -2.46 -1.44; Au -2.90 2.41 -1.77; Au 2.90 2.41 -1.77"}, "other site 2": {"energy_over_the_lowest_site_eV": 0.085, "place": "an hcp hollow (above an atom of the second layer)", "nearest_neighbours_A": "3 Au at 2.58", "height_over_the_clean_slab's_outermost_atom_A": 1.86, "most_displaced_atom_of_the_slab": "Au, by 0.13 Å", "adatom's_Bader_charge_e": 0.04, "adatom's_Hirshfeld_moment_muB": 1.52, "cell's_moment_muB": 1.26, "change_in_the_work_function_eV": -0.27, "atoms_around_the_adatom_A": "Ir 0.00 0.00 0.00; Au 0.00 -1.78 -1.86; Au -1.54 0.89 -1.86; Au 1.54 0.89 -1.86; Au 2.88 -1.66 -1.83; Au -2.88 -1.66 -1.83; Au 0.00 3.32 -1.83"}}, "clean_surface": {"work_function_eV": {"r²SCAN+rVV10": 5.19, "PBEsol": 5.24, "RPBE": 4.95}, "top_layer's_d_band_centre_from_the_Fermi_level_eV": {"r²SCAN+rVV10": {"Au": -3.74}}}, "free_atom": {"moment_muB": {"r²SCAN+rVV10": 3.0, "PBEsol": 3.0, "RPBE": 3.0}}, "notes_on_the_results": {"doubts": ["The methods give the adatom unlike spins at its lowest site, with 1.3 μB in r²SCAN+rVV10, 0.0 μB in PBEsol and 0.5 μB in RPBE."]}, "run_times": ["r²SCAN+rVV10 relaxation of a bulk metal in the DFT code (1 atoms): 8 s on 8 vCPUs (AMD EPYC).", "r²SCAN+rVV10 relaxation of a clean slab (64 atoms): 371 s on 16 vCPUs (AMD EPYC).", "search for sites and paths on the learned potential PET-MAD-S v1.6.0 (65 atoms): 289 s on 8 vCPUs (Intel Xeon).", "r²SCAN+rVV10 single points that steer the search in the DFT code, 6 runs (65 atoms): 16 to 24 s each on one H100.", "search for sites and paths on the learned potential PET-MAD-S v1.6.0, corrected to the DFT points so far, 4 runs (65 atoms): 290 to 473 s each on 8 vCPUs (AMD EPYC, Intel Xeon).", "r²SCAN+rVV10 points that settle a minimum, and its search for lower states, in the DFT code, 4 runs (65 atoms): 43 to 115 s each on one H100.", "r²SCAN+rVV10 points that settle a saddle, and its search for lower states, in the DFT code, 4 runs (65 atoms): 52 to 92 s each on one H100.", "r²SCAN+rVV10 single point of a clean slab, with the search for lower states, in the DFT code (64 atoms): 30 s on one H100.", "r²SCAN+rVV10 states of a free atom in the DFT code (1 atoms): 242 s on 8 vCPUs (AMD EPYC).", "r²SCAN+rVV10 single points for the adatom's vibrations in the DFT code, 2 runs (65 atoms): 47 to 78 s each on one H100.", "PBEsol relaxation of a bulk metal in the DFT code (1 atoms): 7 s on 8 vCPUs (AMD EPYC).", "PBEsol relaxation of a clean slab, 2 runs (64 atoms): 19 to 300 s each on 16 vCPUs (AMD EPYC).", "PBEsol single point of a clean slab, with the search for lower states, in the DFT code (64 atoms): 300 s on 16 vCPUs (AMD EPYC).", "PBEsol states of a free atom in the DFT code (1 atoms): 30 s on 8 vCPUs (AMD EPYC).", "PBEsol points that settle a minimum, and its search for lower states, in the DFT code, 3 runs (65 atoms): 43 to 55 s each on one H100.", "PBEsol points that settle a saddle, and its search for lower states, in the DFT code, 3 runs (65 atoms): 37 to 58 s each on one H100.", "RPBE relaxation of a bulk metal in the DFT code (1 atoms): 7 s on 8 vCPUs (AMD EPYC).", "RPBE relaxation of a clean slab, 2 runs (64 atoms): 24 to 245 s each on 16 vCPUs (AMD EPYC).", "RPBE single point of a clean slab, with the search for lower states, in the DFT code (64 atoms): 828 s on 16 vCPUs (Intel Xeon).", "RPBE states of a free atom in the DFT code (1 atoms): 49 s on 8 vCPUs (AMD EPYC).", "RPBE points that settle a minimum, and its search for lower states, in the DFT code, 3 runs (65 atoms): 35 to 43 s each on one H100.", "RPBE points that settle a saddle, and its search for lower states, in the DFT code, 3 runs (65 atoms): 40 to 48 s each on one H100."]}